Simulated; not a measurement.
{"formula": "Ca2Ni3PtP4", "space_group": "P-4m2", "property": "relaxed structure and formation energy", "method": {"name": "r²SCAN", "program": "dft", "known_error": "On compounds other than oxides and halides in our tests, it missed measured formation enthalpies by 0.06 eV per atom and volumes by 1.6% on average. Its competing phases and elements may have used any of our builds. Put on one zero, their energies agreed within 0.13 meV per atom in nine of ten, but about one magnetic run in fifty ended in another state."}, "notes": ["A learned potential took the relaxation's first steps, and DFT finished it. No distortion of lower symmetry was looked for, except any that an order of spins or orbitals brings, so the crystal may be unstable against one.", "The values with spin–orbit coupling rest on a further run, with no atom moved. All the others leave it out.", "The hull is built from a list of measured and predicted phases of these elements, in the same method. Most of those were relaxed by a learned potential and then loosely by DFT, which in a few left the potential's cell as it was.", "In our tests the cohesive energies of 22 transition metals missed by 0.4 eV per atom on average, and a compound carries its elements' errors in proportion.", "The states at the Fermi level are averaged over about 0.1 eV.", "A label such as Ni1 counts that element's sites, in the structure's order.", "Our list of phases has no other structure of this formula, so none was compared."], "values": {"formation_energy_eV_per_atom": -0.883, "energy_above_hull_meV_per_atom": 90, "cohesive_energy_eV_per_atom": 4.62, "band_gap_eV": 0.0, "states_at_fermi_level_per_eV_per_atom": 0.49, "unenhanced_sommerfeld_coefficient_mJ_per_K2_per_mol_of_atoms": 1.15, "density_g_per_cm3": 6.39, "volume_Å3_per_atom": 14.95, "magnetic_order": "none", "formation_energy_with_spin_orbit_eV_per_atom": -0.881, "band_gap_with_spin_orbit_eV": 0.0, "states_at_fermi_level_with_spin_orbit_per_eV_per_atom": 0.48, "dimensions_of_bonding": 3, "is_polar": false, "nearest_neighbours_Å": {"Ni–P": 2.25, "Pt–P": 2.41, "Ca–P": 3.01}, "neighbours": {"Ca": "8 P (4 at 3.01 and 4 at 3.03 Å)", "Ni1": "4 P at 2.41 Å and 4 Pt at 2.83 Å [NiP₄ tetrahedron]", "Ni2": "5 P (1 at 2.25 and 4 at 2.27 Å) [distorted NiP₅ square pyramid]", "Pt": "4 P at 2.41 Å and 4 Ni at 2.83 Å [PtP₄ tetrahedron]", "P1 and P2": "4 Ni at 2.27 Å and 4 Ca at 3.01 Å", "P3": "3 Ni (1 at 2.25 and 2 at 2.41 Å), 2 Pt at 2.41 Å and 4 Ca at 3.03 Å"}, "shortest_distances_of_other_pairs_Å": {"Ca–Ni": 3.07, "Ca–Pt": 3.14, "Ni–Ni": 3.54}, "lowest_mixture_of_other_formulas": [{"formula": "CaNi2P2", "space_group": "I4/mmm", "share_of_atoms": 0.571, "formation_energy_eV_per_atom": -0.927, "structure_is_from": "the Materials Project"}, {"formula": "CaPtP", "space_group": "Pmc2_1", "share_of_atoms": 0.214, "formation_energy_eV_per_atom": -1.29, "structure_is_from": "the Materials Project"}, {"formula": "CaNi5P3", "space_group": "Cmcm", "share_of_atoms": 0.129, "formation_energy_eV_per_atom": -0.77, "structure_is_by_analogy": true}, {"formula": "PtP2", "space_group": "Pa-3", "share_of_atoms": 0.086, "formation_energy_eV_per_atom": -0.794, "structure_is_from": "the Materials Project"}], "energy_above_that_mixture_meV_per_atom": 90}, "structure": {"cell": {"a": 4.004, "c": 9.327}, "sites": [["Ca", "2g", 0, 0.5, 0.2595], ["Ni", "1a", 0, 0, 0], ["Ni", "2g", 0, 0.5, 0.6144], ["Pt", "1b", 0.5, 0.5, 0], ["P", "1c", 0.5, 0.5, 0.5], ["P", "1d", 0, 0, 0.5], ["P", "2g", 0, 0.5, 0.8559]], "relaxed_in": "r²SCAN", "before_relaxation": {"source": "a calculated one from the Alexandria database", "space_group": "P-4m2", "cell": {"a": 4.047, "c": 9.329}, "sites": [["Ca", "2g", 0, 0.5, 0.2598], ["Ni", "1a", 0, 0, 0], ["Ni", "2g", 0, 0.5, 0.6146], ["Pt", "1b", 0.5, 0.5, 0], ["P", "1c", 0.5, 0.5, 0.5], ["P", "1d", 0, 0, 0.5], ["P", "2g", 0, 0.5, 0.8566]]}}, "notes_on_the_results": {"notes": ["Through its 8 P, Ca shares faces with 4 Ca and 5 Ni, edges with 4 Ca, 2 Ni and 2 Pt, and corners with 4 Ca, 8 Ni and 4 Pt. Through its 4 P, Ni1 shares edges with 4 Ca and 4 Pt, and corners with 8 Ca and 8 Ni (Ni–P–Ni 112 to 124°). Through its 5 P, Ni2 shares faces with 5 Ca, edges with 4 Ni, and corners with 4 Ca, 6 Ni (Ni–P–Ni 124°) and 2 Pt. Through its 4 P, Pt shares edges with 4 Ca and 4 Ni, and corners with 8 Ca, 4 Ni and 4 Pt (Pt–P–Pt 112°).", "The formation energy is relative to fcc Ca, ferromagnetic fcc Ni, fcc Pt and black P (measured enthalpies usually start from red P or else from white P, which lies higher).", "No lower state came from starting with parallel or opposed spins. The first, coarse run had moments, which died in the relaxation."]}, "run_times": {"relaxation_and_ground_state": ["The learned potential PET-OMat, first guess at the structure, which DFT may not use (10 atoms): 10 s on 4 vCPUs (Intel Xeon).", "r²SCAN single point, 6 runs (10 atoms): from 12 s (256 k-points, light settings) to 30 s (256 k-points, spin-polarised, light settings) on 4 vCPUs (AMD EPYC), summing to 2.0 min.", "r²SCAN single point, 3 runs (20 atoms, 128 k-points, spin-polarised, light settings): 19 to 24 s each on 16 vCPUs (AMD EPYC), summing to 63 s.", "r²SCAN relaxation, 2 runs (10 atoms, 256 k-points, spin-polarised, 5 steps): 11 to 20 s each on 16 vCPUs (AMD EPYC).", "r²SCAN single point with band energies (10 atoms, 294 k-points, bands at 148 k-points): 9 s on 16 vCPUs (AMD EPYC).", "r²SCAN single point with density of states (10 atoms, 128 k-points, 1,024-point k-mesh for the density of states): 44 s on 4 vCPUs (AMD EPYC).", "r²SCAN+SOC single point with density of states (10 atoms, 128 k-points, 1,024-point k-mesh for the density of states): 28 s on 16 vCPUs (AMD EPYC).", "Together these used 47 vCPU-minutes."]}}